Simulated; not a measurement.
{"property": "core-level binding energies and their shifts (XPS)", "surface": "α-cristobalite SiO₂(101) with 4.9 Si–H per nm²", "species": "O (oxygen atom), adsorbed whole. It is bonded to 1 O and 1 Si of the surface. Within the slab 1 Si–O bond opened.", "structure_from": "r²SCAN+rVV10 in our DFT code relaxed it, after a search with a learned potential. It's the lowest structure found in which the adsorbate stays whole, but the search also met a lower product of a reaction. In that functional it lies at -1.26 eV from the clean slab and the free adsorbate.", "series": ["Core levels after adsorption of single atoms on α-cristobalite SiO₂(101) with 4.9 Si–H per nm², changing the element", "Core levels after adsorption of OHx on α-cristobalite SiO₂(101) with 4.9 Si–H per nm², changing the number of H", "Core levels after adsorption of O on α-cristobalite SiO₂(101), changing how the surface is ended"], "slab": "The slab was cut from the bulk crystal, with two sheets of tetrahedra. Its lowest layers are held at the bulk's places, and their cut bonds are capped with H. Its top was annealed with the learned potential PET-MAD-S 1.6, and r²SCAN+rVV10 then chose among several forms. Here its cell has 57 O, 32 Si and 16 H in all, on 1.63 nm², which makes 0.61 of the added species per nm².", "definition": "A binding energy is the energy that takes one electron out of that atom's core shell, with the other electrons relaxed and the nuclei held, as in the main line of an X-ray photoelectron spectrum (XPS). It counts from the clean face's vacuum level, with the substrate's own lines held where they are on the clean face, as spectra are aligned in practice. A measured spectrum counts from the sample's Fermi level, and so lies several eV lower, so it's the distances between the lines here, the substrate's included, that compare with one. A shift is this line less the other, so that a positive one is a higher binding energy. Its initial-state part is the change in the depth of the shell's Kohn–Sham level without a hole, and its final-state part is the rest, which is negative where the hole is better screened. Satellites, multiplets and vibrations are left out.", "method": "Plane-wave PAW DFT in VASP 6.6.1, in r²SCAN, HSE06 and PBEsol, all on that one structure, with a cutoff of 450 eV, real-space projectors, Gaussian smearing of 0.05 eV, the Γ point, and the Coulomb kernel cut off across the vacuum. The PAW files are O, Si_GW and H. Each energy is the difference of two self-consistent total energies, with and without the hole (ΔSCF). The hole is spherical and has no spin, and the rest of the core is frozen. The runs have no spin. The electron leaves the slab. Our own classical correction turns the thin slab, with a hole in every cell, into a thick solid with one hole. It treats the hole as a charge in a layered dielectric (after Komsa and Pasquarello, Phys. Rev. Lett. 110, 095505, 2013), whose permittivity is the slab's own answer to a field in r²SCAN. With a hole the bands' fillings are held, with few or no empty bands, so VASP's warnings of too few bands and of their order are expected. The energy is minimised until a step gains under 3 meV, or for at most 16 steps (twice, if those still gain over 30), in PBEsol from the ground state's orbitals, and then in each other functional from the last one's. That aims at the state which grows out of the ground state, though where the hole pulls an empty level down, electrons can drift into it. Charges are Bader's, from critic2, and count the hole's own. They're only a rough guide to a shift, since a hole makes its atom's basin swell, and the border between two atoms of one element moves easily. So a species' gain of Bader electrons overstates what the hole draws from the slab, most of all where its atom is bonded to the surface. A bond here is a distance within about 0.4 Å of the sum of two covalent radii.", "scale": "The calculation gives only differences, so each functional is made to match one measured line of each element, which no shift depends on: O 1s at 539.9 eV in H2O gas (as given by Ozaki et al., 2016); Si 2p3/2 at 107.1 eV in SiH4 gas (our estimate from the 107.3 eV that Ozaki et al., 2016 give for Si 2p, which we take for the doublet's centre).", "known_errors": "Our lab check was on OH, water and small molecules on oxides, half of them on TiO₂. r²SCAN missed 14 measured shifts between two lines of one element in one sample by 0.30 eV on average, or 11% of their mean size (HSE06 by 0.31 eV and PBEsol by 0.29 eV), and by 1.1 at most, and had the right sign in 14 of the 14 of 0.2 eV or more. It missed 4 distances between lines of unlike elements by 0.34 eV on average, or 0.16% (HSE06 by 0.26 eV and PBEsol by 0.53 eV), and by 0.5 at most. That met our own marks. It had no case like this one, with such a species on this sort of substrate, so these values' errors may be larger. On the molecules by which we chose the PAW files, r²SCAN's shifts differed on average from those of all-electron PySCF, whose whole core relaxes, by 0.03 eV for O (2%; 8 molecules; 0.05 eV in the final-state part alone) and 0.18 eV for Si (7%; 6 molecules; 0.11 eV in the final-state part alone). In tests on a few insulators and semiconductors, a line moved by 0.03 eV on average and 0.16 at most with the holes twice as far apart, at the same coverage (21 holes, in PBEsol); by 0.03 eV on average and 0.10 at most with a thicker slab (9 holes, in PBEsol); by 0.01 eV on average and 0.08 at most with a finer k-mesh (15 holes, in PBEsol); by 0.03 eV on average and 0.13 at most with a cutoff of 600 eV and exact projectors (9 holes, in r²SCAN). Between our thin slabs of one compound, the distance of the substrate's own lines from each other varies by up to about 0.4 eV (0.7 in SrTiO₃). No shift of a surface species from a free molecule was checked against measurements, and such a one also has the error of the face's vacuum level. The lines are for this coverage, and include the field of the species in the other cells. In three PBEsol tests outside metals, a quarter of the coverage moved a line by 0.14 to 0.37 eV, or 14 to 27% of the species' change to the vacuum level. A line also depends on its structure: bonds 0.02 Å shorter moved one molecule's Hf 4f by 0.22 eV.", "substrate": {"about": "Its own lines are of a hole on one atom near the clean slab's middle, which is only 3 Å under its outermost atoms, moved by their initial-state shifts to the mean of that element's atoms there.", "binding_energy_eV": {"Si 2p3/2": {"r²SCAN": 108.38, "HSE06": 108.35, "PBEsol": 108.14}, "O 1s": {"r²SCAN": 537.73, "HSE06": 537.63, "PBEsol": 537.71}}, "electronic_permittivity_in_the_slab's_middle_in_r²SCAN": 2.3, "change_of_the_vacuum_level_from_the_clean_face's_in_r²SCAN_eV": -0.02}, "lines": [{"line": "O 1s", "atom": "O1", "which_is": "O, bonded to O and Si of the surface", "atoms_like_it_with_itself": 1, "bond_lengths_ang": {"surface O": [1.49], "surface Si": [1.67]}, "height_over_the_clean_face's_outermost_heavy_atom_ang": 0.1, "doubt": "Its energy was slow to settle, probably as electrons drifted into a level that the hole pulls down. So every functional's value may include some or all of that transfer, and a measured line may be split, or lie higher. ", "binding_energy_eV": {"r²SCAN": 538.76, "HSE06": 538.84, "PBEsol": 538.75}, "shifts": [{"from": "the substrate's own line", "eV": {"r²SCAN": 1.03, "HSE06": 1.21, "PBEsol": 1.04}, "initial-state_part_in_r²SCAN_eV": 1.5, "final-state_part_in_r²SCAN_eV": -0.47}, {"from": "free H2O's O bonded to 2 H", "eV": {"r²SCAN": -1.14, "HSE06": -1.06, "PBEsol": -1.15}, "initial-state_part_in_r²SCAN_eV": 1.85, "final-state_part_in_r²SCAN_eV": -2.99}], "in_r²SCAN": {"bader_charge_without_and_with_the_hole_e": [-0.82, -0.46], "species'_gain_of_bader_electrons_with_the_hole": 0.64, "correction_for_the_hole's_images_already_included_eV": 1.88}}, {"line": "O 1s", "atom": "O2", "which_is": "surface O bonded to Si, and to O of the species", "atoms_like_it_with_itself": 1, "bond_lengths_ang": {"Si": [1.66], "species O": [1.49]}, "height_over_the_clean_face's_outermost_heavy_atom_ang": -1.3, "doubt": "Its energy was slow to settle, probably as electrons drifted into a level that the hole pulls down. So every functional's value may include some or all of that transfer, and a measured line may be split, or lie higher. ", "binding_energy_eV": {"r²SCAN": 538.85, "HSE06": 538.88, "PBEsol": 538.84}, "shifts": [{"from": "the substrate's own line", "eV": {"r²SCAN": 1.12, "HSE06": 1.24, "PBEsol": 1.13}, "initial-state_part_in_r²SCAN_eV": 1.52, "final-state_part_in_r²SCAN_eV": -0.4}], "in_r²SCAN": {"bader_charge_without_and_with_the_hole_e": [-0.83, -0.46], "correction_for_the_hole's_images_already_included_eV": 1.88}}, {"line": "Si 2p3/2", "atom": "Si3", "which_is": "surface Si bonded to H and 2 O, and to O of the species", "atoms_like_it_with_itself": 1, "bond_lengths_ang": {"H": [1.47], "O": [1.61, 1.61], "species O": [1.67]}, "height_over_the_clean_face's_outermost_heavy_atom_ang": 0.4, "binding_energy_eV": {"r²SCAN": 108.06, "HSE06": 108.08, "PBEsol": 107.86}, "shifts": [{"from": "the substrate's own line", "eV": {"r²SCAN": -0.31, "HSE06": -0.28, "PBEsol": -0.28}, "initial-state_part_in_r²SCAN_eV": -0.31, "final-state_part_in_r²SCAN_eV": 0.0}], "in_r²SCAN": {"bader_charge_without_and_with_the_hole_e": [3.1, 3.04], "correction_for_the_hole's_images_already_included_eV": 1.94}}], "agreement_of_the_functionals": {"shifts_whose_sign_they_agree_on": 4, "shifts_whose_sign_they_disagree_on": 0, "their_mean_span": "0.11 eV, or 12% of the shifts' mean size"}, "clean_face's_top_atoms'_binding_energies_in_r²SCAN_eV": ["Si bonded to H and 3 O, 0.0 Å deep: 108.00", "O bonded to 2 Si, 0.0 Å deep: 537.81", "Si bonded to 4 O, 1.0 Å deep: 108.40", "Si bonded to H and 3 O, 0.5 Å deep: 108.01", "O bonded to 2 Si, 0.4 Å deep: 537.79", "O bonded to 2 Si, 1.5 Å deep: 537.73", "Si bonded to 4 O, 1.5 Å deep: 108.37"], "structure": {"about": "In Å, with z along the outward normal. The atoms with lines are numbered, and the rest of the species and the slab's nearest atoms follow.", "cell_ang": [[12.857, 0.0, 0.0], [-2.052, 12.692, 0.0], [0.0, 0.0, 19.0]], "atoms": ["O1 0.00 0.00 0.00", "O2 0.33 0.05 -1.45", "Si3 0.03 1.64 0.29", "H -0.23 1.75 1.73", "O -1.15 2.34 -0.56", "O 1.45 2.30 -0.07", "Si 1.44 -1.17 -1.65", "O 1.97 -0.90 -3.13", "O 0.70 -2.59 -1.55", "O 2.63 -1.04 -0.57", "Si -2.33 2.10 -1.65", "Si 2.45 2.97 -1.14", "H 0.06 -3.22 0.82", "O 1.86 2.77 -2.63", "O -2.99 0.64 -1.55", "O -2.77 -1.85 -0.73", "O -0.91 0.31 -4.68", "O -1.76 2.30 -3.14"]}, "run_times": ["the ground state of a slab in VASP, in PBEsol and then r²SCAN and then HSE06, with its answer to a field (105 atoms): 800 s on 16 vCPUs (AMD EPYC).", "a core hole of a slab in VASP, in PBEsol and then r²SCAN and then HSE06, 3 runs (105 atoms): 522 to 740 s each on 16 vCPUs (AMD EPYC, Intel Xeon)."]}